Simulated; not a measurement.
{"formula": "ZrCo3B2", "space_group": "P6/mmm", "property": "pair of antisites", "of": {"defect": "two of B, Co and Zr on each other's sites", "charge": 0}, "method": {"name": "r²SCAN supercell, relaxed in a fixed cell", "program": "dft", "known_error": "It wasn't checked against measurement; in our tests larger cells changed it by up to 0.52 eV, and may change it by more where the two atoms aren't neighbours or leave their sites."}, "notes": ["The remaining notes are on the crystal's structure and ground state.", "A real form can lie above another if it is made at high pressure or temperature. DFT can also misrank two forms, as r²SCAN puts rutile above anatase, and hcp Co above bcc.", "r²SCAN puts the magnetic metals Cr, Fe and Co too low in energy beside many of their compounds, so one that has been made can seem unstable, most of all where that element is among its competing phases."], "caution": "The crystal's structure or ground state is in some doubt; see the notes after the results.", "values": {"energy_to_exchange_two_nearby_atoms_eV": null}, "structure": {"cell": {"a": 4.834, "c": 3.008}, "sites": [["Zr", "1a", 0, 0, 0], ["Co", "3g", 0.5, 0, 0.5], ["B", "2c", "1/3", "2/3", 0]], "relaxed_in": "r²SCAN", "starting_structure": "a calculated one from the Materials Project"}, "ground_state": {"method": "r²SCAN", "program": "dft", "energy_above_hull_meV_per_atom": 57, "magnetic_order": "none"}, "notes_on_the_results": {"notes": ["Its energy isn't settled. The crystal itself has a lower form, into which the defect lets it relax. With both atoms back on their own sites, the supercell of 72 atoms relaxes to 5 meV per atom under the crystal, or 0.33 eV in all. There B has moved furthest, by 0.36 Å, and to within 0.1 Å the space group is F222. In a metal, so small a gain may come from the sampling of k-points. It changes the moments of atoms over 5.1 Å away by up to 0.6 μB, so either its own holes or electrons have settled far from it, or the whole supercell has turned magnetic. A pair that lies 4.88 eV above the cheapest fails a check. The crystal itself has a lower form, into which the defect lets it relax. With both atoms back on their own sites, the supercell of 72 atoms relaxes to 6 meV per atom under the crystal, or 0.41 eV in all. There B has moved furthest, by 0.39 Å, and to within 0.1 Å the space group is C2/m. In a metal, so small a gain may come from the sampling of k-points. It changes the moments of atoms over 5.1 Å away by up to 0.4 μB, so either its own holes or electrons have settled far from it, or the whole supercell has turned magnetic. In a supercell of 72 atoms that repeats every 9.7 Å, the calculation gave 2.27 eV for the exchange of B–Co (2.05 Å). The swap is set against the supercell relaxed without it, which lies 0.33 eV under the undistorted crystal. The cell's net moment changed by 0.92 μB. A lone swap's energy in this crystal may be very different, so nothing here counts as a value. A learned potential (PET-OMat) gave DFT its first guess. B–Zr (2.79 Å) doesn't count, since on relaxing one of the two atoms goes back to its own site.", "The remaining notes are on the crystal's structure and ground state.", "Another structure of this formula, one from the Materials Project in space group R-3m, lies 10 meV per atom below the crystal."]}, "run_times": {"this_property": ["The learned potential PET-OMat, relaxations of a supercell with an antisite pair, 2 runs (72 atoms): 32 s (3 defect positions) and 43 s (1 defect position) on 16 vCPUs (Intel Xeon).", "r²SCAN relaxation in a fixed cell, 9 runs (72 atoms, 3×3×3 k-mesh): from 3.1 min (15 steps) to 27 min (spin-polarised, 16 steps) on 16 vCPUs (Intel Xeon), summing to 76 min.", "r²SCAN single point, 8 runs (72 atoms): from 3.3 min (3×3×3 k-mesh, spin-polarised) to 39 min (192 k-points, spin-polarised) on 16 vCPUs, summing to 99 min.", "r²SCAN single point, 2 runs (6 atoms): 11 s (324 k-points) and 34 s (2,304 k-points) on 4 vCPUs (Intel Xeon).", "Together these used 47 vCPU-hours.", "Its runs, timed or not, include those on the perfect crystal."]}}